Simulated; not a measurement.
{"formula": "RbCrUO6(OH)·H2O", "space_group": "P2_1/c", "property": "a calculation that gave no result", "of": {"calculation": "Bader's analysis"}, "method": {"name": "Bader's analysis, for the crystal as relaxed in r²SCAN", "program": "dft"}, "notes": ["The remaining notes are on the crystal's structure and ground state.", "Where empty 5f levels set the gap, that in r²SCAN can be far narrower than a hybrid functional's, and we haven't tested it against measurement.", "With spin–orbit coupling a gap in r²SCAN is usually too narrow, so it needn't be nearer the real one than the gap without."], "caution": "The crystal's structure or ground state is in some doubt; see the notes after the results.", "structure": {"cell": {"a": 8.23, "b": 11.599, "c": 9.224, "beta": 112.78}, "sites": [["Rb", "4e", 0.086, 0.2138, 0.4892], ["Cr", "4e", 0.298, 0.6428, 0.4788], ["U", "4e", 0.477, 0.5761, 0.1798], ["O", "4e", 0.0277, 0.6075, 0.7597], ["O", "4e", 0.1026, 0.62, 0.3519], ["O", "4e", 0.2837, 0.4916, 0.145], ["O", "4e", 0.2938, 0.7434, 0.0844], ["O", "4e", 0.3314, 0.1622, 0.2904], ["O", "4e", 0.3666, 0.5292, 0.5932], ["O", "4e", 0.4036, 0.5831, 0.9049], ["O", "4e", 0.4341, 0.6713, 0.3892], ["H", "4e", 0.0237, 0.0324, 0.7775], ["H", "4e", 0.1543, 0.5937, 0.8045], ["H", "4e", 0.4275, 0.6591, 0.8729]], "relaxed_in": "r²SCAN", "starting_structure": "a measured one from the Crystallography Open Database"}, "ground_state": {"method": "r²SCAN", "program": "dft", "energy_above_hull_meV_per_atom": 0, "magnetic_order": "none"}, "notes_on_the_results": {"notes": ["The DFT code has no result, since this run didn't finish.", "The remaining notes are on the crystal's structure and ground state.", "The ground state's band edges weren't searched for again with spin–orbit coupling, so its gap with that may be too wide."]}, "run_times": {"this_calculation": ["r²SCAN single point with Bader charges, stopped by an error, 3 runs (56 atoms, 48 k-points): 2.6 to 7.8 min each on 16 vCPUs (AMD EPYC), summing to 13 min."]}}